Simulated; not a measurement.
{"formula": "Y4Rh2Au", "space_group": "R-3m", "property": "Bader charges", "method": {"name": "r²SCAN, with Bader's analysis of the density", "program": "our DFT code", "known_error": "In our tests on over 100 crystals, our DFT code's and VASP's mean charges of an element differed by 0.01 e in the median, and by about 0.3 e at most, in perchlorates, where our DFT code's match a calculation with all the electrons."}, "notes": ["Sites are numbered by element in the order of the structure's list, and are given only where an element's atoms differ by 0.05 e or more.", "A Bader charge is not an oxidation state: in a salt it's usually smaller, and in an alloy it also counts how the atoms share the space.", "Our own script averages the atoms' charges, and gives any maximum of the density on a bond between two like atoms of a non-metal or metalloid to those atoms.", "Electrons between the atoms, as in an electride, count as an atom's unless the density has a maximum there.", "The values leave out spin–orbit coupling."], "values": {"mean_charges_e": {"Y": 1.56, "Rh": -2.26, "Au": -1.72}, "charges_of_unlike_sites_e": {"Y1": 1.51, "Y2": 1.61}, "mean_basin_volumes_Å3": {"Y": 16.9, "Rh": 34.1, "Au": 28.0}}, "structure": {"cell": {"a": 4.878, "c": 23.845}, "sites": [["Y", "6c", 0, 0, 0.1278], ["Y", "6c", 0, 0, 0.3786], ["Rh", "6c", 0, 0, 0.2504], ["Au", "3a", 0, 0, 0]], "relaxed_in": "r²SCAN", "starting_structure": "a calculated one from the Alexandria database"}, "ground_state": {"method": "r²SCAN", "program": "our DFT code", "energy_above_hull_meV_per_atom": 64, "magnetic_order": "none"}, "run_times": {"this_property": ["Our DFT code, r²SCAN single point with Bader charges (7 atoms, 500 k-points): 16 s on 4 vCPUs (AMD EPYC)."]}}